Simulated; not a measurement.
{"formula": "TiAuGa", "space_group": "P6_3/mmc", "property": "magnetic ground state among collinear orders", "method": {"name": "r²SCAN", "program": "dft", "known_error": "On metals with no moment on V to Ni or in an f shell in our tests, it told rightly whether a magnet has a net moment or is an antiferromagnet in 4 of 7, gave moments to 7 of 18 that have no magnetic order, and made weak magnets' moments several times too large. Its competing phases and elements may have used any of our builds. Put on one zero, their energies agreed within 0.13 meV per atom in nine of ten, but about one magnetic run in fifty ended in another state."}, "notes": ["The moments are spins alone, and a site's is that within a sphere whose radius is about 0.4 of its atom's shortest bond.", "The values with spin–orbit coupling rest on a further run, with no atom moved and the spins started along c. All the others leave it out.", "r²SCAN can give a metal moments that are too large, or that the real one lacks, and can choose the wrong order."], "caution": "Some of these results are doubtful; see the notes after them.", "structure": {"cell": {"a": 4.385, "c": 5.915}, "sites": [["Ti", "2a", 0, 0, 0], ["Au", "2c", "1/3", "2/3", 0.25], ["Ga", "2d", "1/3", "2/3", 0.75]], "relaxed_in": "r²SCAN", "starting_structure": "a calculated one, made by putting other elements into a structure from the Materials Project or the Crystallography Open Database and relaxing it with the learned potential PET-OMat"}, "values": {"magnetic_order": "antiferromagnetic", "kind_of_order_is_decided_in_this_method": true, "net_moment_μB_per_formula_unit": 0.0, "site_moments_μB": {"Ti": [0.9, -0.9]}, "with_spin_orbit": {"sizes_of_spin_moments_μB": {"Ti": 0.86}}, "without_it_on_the_same_k_points": {"sizes_of_spin_moments_μB": {"Ti": 0.86}}, "list_of_orders": [{"order": "the ground state's order (spins opposed in none of the Ti–Ti pairs at 2.94 Å and 2/3 at 4.39 Å)", "energy_meV_per_magnetic_atom": -19.4}, {"order": "parallel spins", "energy_meV_per_magnetic_atom": 0}, {"order": "spins opposed in all of the Ti–Ti pairs at 2.94 Å and 2/3 at 4.39 Å (0.6 μB on Ti)", "energy_meV_per_magnetic_atom": 5.5}, {"order": "spins opposed in half of the Ti–Ti pairs at 2.94 Å and 2/3 at 4.39 Å (0.7 μB on Ti)", "energy_meV_per_magnetic_atom": 12.4}]}, "ground_state": {"method": "r²SCAN", "program": "dft", "energy_above_hull_meV_per_atom": 9}, "notes_on_the_results": {"notes": ["By their coarse meshes of k-points, the list's energies can be several meV off.", "The crystal lies 9 meV per atom above another structure of this formula, one from our own calculations in space group P6_3mc.", "Spins are parallel out to 2.96 Å, and opposed in 2/3 of the Ti–Ti pairs at 4.39 Å and in 2/3 at 5.29 Å. The spins form alternating (100) layers, 3.8 Å apart.", "This is the lowest state found from seven collinear starts. The list's distances and energies, per Ti, are from rougher runs with fewer k-points, on the structure relaxed from parallel spins. With the two compared states relaxed and with the full k-points, this state lies 18.8 meV per Ti below parallel spins. The list leaves out further states, from +15.2 up.", "By our own fit to the orders' energies, the couplings compete. So a non-collinear order, which this search leaves out, is likely to be lower.", "In its magnetic order, a distortion strains the crystal by up to 0.3%, which is averaged out in the structure that is given."]}}